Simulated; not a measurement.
{"formula": "Ba3CaLa2Cu6O13", "space_group": "Cm", "property": "altermagnetism and spin splitting", "method": {"name": "r²SCAN+U (U = 3 eV on Cu)", "program": "dft", "known_error": "Its classing of a given order agreed with a second analysis for all 137 antiferromagnets in our tests, and r²SCAN overstated the largest splitting by 40% in the one metal that we set against photoemission (Yang et al., arXiv:2405.12575)."}, "notes": ["These values belong to the calculated collinear order, which may well not be the real one, and another order would have others.", "The remaining notes are on the crystal's structure and ground state.", "In our tests on ten oxides and oxychlorides of divalent Cu, the gap in r²SCAN with a U missed measured ones by 0.4 eV on average, and was from 1.0 too narrow to 0.4 too wide.", "r²SCAN+U can choose the wrong magnetic order, or give one to a crystal that really has none."], "structure": {"cell": {"a": 7.741, "b": 7.833, "c": 11.838, "beta": 89.86}, "sites": [["Ba", "2a", 0, 0, 0], ["Ba", "2a", 0.0029, 0, 0.3878], ["Ba", "2a", 0.4966, 0, 0.0045], ["Ca", "2a", 0.5012, 0, 0.7034], ["La", "2a", 0.5065, 0, 0.4099], ["La", "2a", 0.9997, 0, 0.6956], ["Cu", "4b", 0.249, 0.2505, 0.5526], ["Cu", "4b", 0.2542, 0.2257, 0.2034], ["Cu", "4b", 0.2502, 0.2502, 0.8378], ["O", "2a", 0.2506, 0, 0.8267], ["O", "2a", 0.2541, 0, 0.5541], ["O", "2a", 0.3292, 0, 0.235], ["O", "2a", 0.7452, 0, 0.5659], ["O", "2a", 0.7507, 0, 0.8286], ["O", "4b", 0.219, 0.2906, 0.3511], ["O", "4b", 0.2503, 0.2569, 0.0521], ["O", "4b", 0.4983, 0.2445, 0.5585], ["O", "4b", 0.5004, 0.2506, 0.8257]], "relaxed_in": "r²SCAN+U (U = 3 eV on Cu)", "starting_structure": "a calculated one from the Materials Project"}, "values": {"is_altermagnet": true, "largest_spin_moment_within_a_sphere_μB": 0.58, "wave_type": "d", "mean_splitting_in_the_top_1_eV_of_filled_states_eV": 0.021, "mean_splitting_in_the_bottom_1_eV_of_empty_states_eV": 0.043, "largest_splitting_in_those_filled_states_eV": 0.149, "is_clearly_below_other_sorts_of_order": false, "best_other_order_less_best_altermagnet_meV_per_magnetic_atom": 0.5}, "ground_state": {"method": "r²SCAN+U", "program": "dft", "energy_above_hull_meV_per_atom": 19, "magnetic_order": "antiferromagnetic"}, "notes_on_the_results": {"notes": ["In the calculated order, spins are opposed in all of the Cu1–Cu3 pairs at 3.38 Å and in all of the Cu2–Cu2 pairs at 3.54 Å. An element's sites are numbered as they come in the structure. The real crystal's pattern can be another.", "It is an altermagnet, of d-wave type. No translation or inversion takes one spin's atoms to the other's, but a mirror does. So the two spins' bands are split, with a sign that changes across two surfaces through Γ. Of the orders that were searched, the best that isn't an altermagnet lies within 0.5 meV per Cu of it, which is too close to rank. That compares the best order of each sort on the structure and k-points of the search's rougher runs, and so leaves out what each gains by relaxing. An order that alternates from cell to cell is no altermagnet. For each of the 5 distinct ways to double the cell, the one that is most like this order was also run, with no atom moved from this order's own relaxed structure. The lowest of those, which alternates across the (001) planes, lies within 0.5 meV per Cu of it, which is too close to rank. The energy that is given for the best other order counts the lowest of the doubled cells too.", "The splittings leave out spin–orbit coupling, and are between each band and the same band of the other spin at its k-point. A mean splitting is over a mesh of 251 k-points that is skewed to keep off the planes where symmetry allows no splitting. The largest splitting found in the top 1 eV of the filled states is 0.15 eV, between −0.27 and −0.12 eV from the valence top, at the zone-boundary point k = (0.5, 0.5, 0). Bands are paired in order of energy, which understates a splitting where they cross. Here k is in the reciprocal axes of the conventional cell."]}, "run_times": {"this_property": ["r²SCAN+U single point with band energies (25 atoms, 100 k-points, bands at 125 k-points, spin-polarised): 2.4 min on 16 vCPUs (AMD EPYC).", "r²SCAN+U single point, 6 runs (spin-polarised): from 43 s to 70 s (both of those: 50 atoms, 32 k-points) on 16 vCPUs (AMD EPYC), summing to 5.0 min.", "Together these used 2.0 vCPU-hours."]}}